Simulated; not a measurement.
{"formula": "Ti2FePt2CuAl2", "space_group": "P-4m2", "property": "magnetocrystalline anisotropy and orbital moments", "method": {"name": "r²SCAN with spin–orbit coupling, in the projected form, by second variation, summed by tetrahedra", "program": "dft", "known_error": "On 20 ferromagnetic metals in our tests, given their measured structures and orders, it had the measured easy direction for 16 and the anisotropy constant within a factor of two for 10, but another order can reverse its sign. r²SCAN has no unique form for spins that can tilt. On 60 random magnets with small cells, in the DFT code but with smearing, older PAW data and coarser k-meshes, the spin–orbit part in its multicollinear form, which we trust less, differed from the projected form's by a median of 21%, and had the other sign for 6. In the projected form, second variation came within 10% of self-consistent runs for 56 of the 58 of those that had both."}, "notes": ["In the calculated order, spins are opposed in all of the Fe–Fe pairs at 4.31 Å and in none at 6.09 Å. The real crystal's pattern can be another.", "With so heavy an element, second variation can be a third off a self-consistent result.", "The anisotropy is for 0 K, and includes the dipolar energy. We haven't tested the orbital moments against measurements.", "An element's sites are numbered as they come in the structure.", "The remaining notes are on the crystal's structure and ground state.", "r²SCAN can give a metal moments that are too large, or that the real one lacks, and can choose the wrong order."], "structure": {"cell": {"a": 4.306, "c": 6.102}, "sites": [["Ti", "2g", 0, 0.5, 0.2451], ["Fe", "1a", 0, 0, 0], ["Pt", "1b", 0.5, 0.5, 0], ["Pt", "1d", 0, 0, 0.5], ["Cu", "1c", 0.5, 0.5, 0.5], ["Al", "2g", 0, 0.5, 0.7509]], "relaxed_in": "r²SCAN", "starting_structure": "a calculated one from the Open Quantum Materials Database"}, "values": {"anisotropy_constant_MJ_per_m3": -0.22, "anisotropy_energy_meV_per_magnetic_atom": -0.16, "easy_plane_at_right_angles_to": "c", "direction_is_clear_of_the_k_point_error": true, "orbital_moments_μB": {"spins along c": {"Fe": 0.021, "Pt2": 0.003}, "spins along a": {"Fe": 0.021, "Pt2": 0.014}}}, "ground_state": {"method": "r²SCAN", "program": "dft", "energy_above_hull_meV_per_atom": 0, "magnetic_order": "antiferromagnetic"}, "notes_on_the_results": {"notes": ["Spin–orbit coupling is added to the collinear state by second variation. In r²SCAN the spin moments within atomic spheres are Fe ±2.20, Pt2 ±0.05 μB.", "The spins lie in the plane at right angles to c. Along c they cost 0.159 meV per magnetic atom more, so K = −0.225 MJ/m³, to within about 0.040 from the k-points and how they are summed.", "In meV per magnetic atom, the energy along a less that along c is made of −0.166 from spin–orbit coupling in second variation with smearing, +0.001 from removing the smearing and +0.007 from the dipolar fields between the atoms (without a sample's shape). Half the change in each element's spin–orbit energy is Ti +0.023, Fe +0.015, Pt −0.220, Cu −0.013, Al −0.001. That splits what two elements cause together equally between them, and would add up to the first part if second order were exact.", "Orbital moments are means over a site's atoms, projected on orthogonalised (Löwdin) atomic orbitals, in second variation, and positive where parallel to the atom's spin.", "The dipolar part is summed over the spin density of the run without spin–orbit coupling. It leaves out each atom's field on itself, taking an atom to be all the points that lie nearest to it.", "In its projected form, r²SCAN sees the spin density only along the direction that is being tested, so a tilt of the spins away from that direction has no exchange field.", "The finest k-mesh has 1,728 points. The directions' energies are summed on it by tetrahedra, which have no smearing but converge more slowly with the k-mesh. The density, the spin and orbital moments and the elements' shares have a Gaussian smearing of 0.1 eV. The PAW data and the cutoff, of 627 eV, are the defaults of the DFT code."]}, "run_times": {"this_property": ["r²SCAN single point (16 atoms, 216 k-points, spin-polarised): 77 s on 8 vCPUs (Intel Xeon).", "NumPy and SciPy, dipolar sum over the spin density: 13 s on 8 vCPUs (Intel Xeon).", "r²SCAN single point with force-theorem magnetic anisotropy, continued from the converged state (16 atoms, 216 k-points, 1,728-point k-mesh for the non-self-consistent bands, spin-polarised): 13 min on 8 vCPUs (Intel Xeon).", "Together these used 1.9 vCPU-hours."]}}